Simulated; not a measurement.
{"formula": "Ce6Mg23C", "space_group": "Fm-3m", "property": "orbital make-up of the electronic states", "method": {"name": "r²SCAN, with Löwdin's projections of the states", "program": "our DFT code", "known_error": "In our tests on 61 crystals, our DFT code and VASP agreed within 0.05 eV on a centre and 1 point on a share nine times in ten, but another choice of orbitals often changes a share by 10 to 60% of itself, and typically moves a centre by 0.1 eV, or by 0.3 for an early metal's d and 0.7 for a metal's p."}, "notes": ["Our DFT code projects the states on free atoms' orbitals, made orthogonal by Löwdin's method, and our own script averages over energy, so counts and shares are approximate.", "A shell's centre is the mean energy of the middle 80% of its filled states, over all its element's atoms, and its marks are the means around their 10% and 90% points. Its count includes its share of the bonds, so a formally empty shell has one too.", "Energies are from the Fermi level, and states are counted down to −12 eV, or −17 for Ce 5d and C 2p. A shell may have gaps between its marks, so its centre is a mean and needn't be a level. Weight in a distant band can pull a mark far out, and the centre too.", "Densities of states are of both spins, and are converged to about 5%, except beside narrow peaks and in dips. Those at the Fermi level are averaged over about 0.1 eV, so beside a steep edge they take in its tail.", "The d shell of Ce is wide enough to take in part of the neighbours' states, so its weight in the filled states and at the Fermi level can be too high.", "These states are calculated without spin–orbit coupling, which would split Ce 4f.", "The remaining notes are on the crystal's structure and ground state.", "r²SCAN leaves the 4f electron of trivalent Ce at the Fermi level, which can make an insulator a metal. A partly filled 4f shell has several states in r²SCAN, and a calculation can end in one that is up to 0.1 eV per atom above the lowest.", "r²SCAN can give a metal moments that are too large, or that the real one lacks, and can choose the wrong order."], "caution": "Some of these results are doubtful; see the notes after them.", "structure": {"cell": {"a": 14.461}, "sites": [["Ce", "24e", 0.3184, 0, 0], ["Mg", "4a", 0, 0, 0], ["Mg", "24d", 0, 0.25, 0.25], ["Mg", "32f", 0.1205, 0.1205, 0.1205], ["Mg", "32f", 0.3272, 0.3272, 0.3272], ["C", "4b", 0.5, 0.5, 0.5]], "relaxed_in": "r²SCAN", "starting_structure": "a measured one from the Crystallography Open Database"}, "values": {"filled_shells": {"Ce 5d": {"electrons_per_atom": 2.7, "centre_eV": -1.31, "lower_mark_eV": -3.5, "upper_mark_eV": -0.2}, "Ce 4f": {"electrons_per_atom": 1.1, "centre_eV": -0.46, "lower_mark_eV": -1.1, "upper_mark_eV": -0.2}, "C 2p": {"electrons_per_atom": 3.1, "centre_eV": -1.98, "lower_mark_eV": -2.5, "upper_mark_eV": -1.3}}, "states_at_the_fermi_level_per_eV_per_atom": 0.62, "mean_states_per_eV_per_atom_in_ranges_from_the_fermi_level": {"−1.5 to 0 eV": 0.69, "−0.3 to 0 eV": 0.71, "0 to 0.3 eV": 0.56, "0 to 1.5 eV": 1.59}, "shares_at_the_fermi_level_percent": {"Ce 5d": 39, "Ce 4f": 14, "the rest": 47}, "states_at_the_fermi_level_per_eV_per_atom_of_its_element": {"Ce 5d": 1.19, "Ce 4f": 0.43, "C 2p": 0.085}}, "ground_state": {"method": "r²SCAN", "program": "our DFT code", "energy_above_hull_meV_per_atom": 0, "magnetic_order": "ferromagnetic", "kind_of_order_is_decided_in_this_method": false}, "notes_on_the_results": {"notes": ["Within 1.5 eV of the Fermi level the density of states, per eV and atom and averaged over about 0.1 eV, is highest (3.86) at +1.40 eV. Within 1.5 eV of the Fermi level it is lowest (0.39) at −1.20 eV.", "The rest of the states lies in shells that aren't named, such as most elements' outer s, or in no orbital, as between the atoms. At the Fermi level it is so large that the named shells are a poor description. Most metals' empty p shells aren't projected on, so their neighbours' counts and shares take in part of that weight.", "The remaining notes are on the crystal's structure and ground state.", "The magnetic order is undecided, since the lowest states are too close to rank with confidence."]}, "run_times": {"this_property": ["Our DFT code, r²SCAN single point with density of states (30 atoms, 5×5×5 k-mesh, 8×8×8 k-mesh for the density of states, spin-polarised): 88 s on 16 vCPUs (AMD EPYC)."]}}